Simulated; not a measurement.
{"formula": "Hf2N2S", "space_group": "P-3m1", "property": "Bader charges", "method": {"name": "r²SCAN, with Bader's analysis of the density", "program": "our DFT code", "known_error": "In our tests on over 100 crystals, our DFT code's and VASP's mean charges of an element differed by 0.01 e in the median, and by about 0.3 e at most, in perchlorates, where our DFT code's match a calculation with all the electrons."}, "notes": ["A Bader charge is not an oxidation state: in a salt it's usually smaller, and in an alloy it also counts how the atoms share the space.", "Our own script averages the atoms' charges, and gives any maximum of the density on a bond between two like atoms of a non-metal or metalloid to those atoms.", "The values leave out spin–orbit coupling.", "The remaining notes are on the crystal's structure and ground state.", "A real form can lie above another if it is made at high pressure or temperature. DFT can also misrank two forms, as r²SCAN puts rutile above anatase, and hcp Co above bcc.", "The gap in r²SCAN is typically 20 to 30% too narrow, by our tests."], "caution": "The crystal's structure or ground state is in some doubt; see the notes after the results.", "structure": {"cell": {"a": 3.579, "c": 6.418}, "sites": [["Hf", "2d", "1/3", "2/3", 0.2966], ["N", "2d", "1/3", "2/3", 0.6342], ["S", "1a", 0, 0, 0]], "relaxed_in": "r²SCAN", "starting_structure": "a calculated one from the Materials Project"}, "values": {"mean_charges_e": {"Hf": 2.4, "N": -1.74, "S": -1.32}, "mean_basin_volumes_Å3": {"Hf": 11.1, "N": 13.0, "S": 23.0}}, "ground_state": {"method": "r²SCAN", "program": "our DFT code", "energy_above_hull_meV_per_atom": 15, "magnetic_order": "none"}, "notes_on_the_results": {"notes": ["The remaining notes are on the crystal's structure and ground state.", "The crystal lies 15 meV per atom above another structure of this formula, one built by analogy with a form of Zr₂N₂S, in space group P6_3/mmc."]}, "run_times": {"this_property": ["Our DFT code, r²SCAN single point with Bader charges (5 atoms, 648 k-points): 9 s on 4 vCPUs (Intel Xeon)."]}}